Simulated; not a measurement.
{"material": "Fm-3m LaSe(100) on Fm-3m Co₂MnSn(100)", "family": "joints between two conductors", "design": {"substrate": "Co2MnSn", "film": "LaSe", "fit": 1}, "method": "One abrupt interface between two stoichiometric slabs in vacuum, at 0 K, with the film strained to the substrate. Indices are on the axes of each space group's standard setting. Each crystal was relaxed beforehand in r²SCAN+rVV10 in VASP. The learned potential PET-MAD ranked its faces and endings, and with D3 chose the arrangement, and but for magnetic metals and some other magnets set the film's thinning and inner displacements and each slab's far face, which DFT holds as they are. r²SCAN+rVV10 in our DFT code (PAW, 480 eV, dipole correction) relaxed up to 6 Å on each side of the interface, and the same atoms of each slab alone, for up to three pairs of endings. The values are those of the pair with the highest work of separation less the cost of its two cuts, which is the potential's less what the bare slabs gain in DFT.", "check_against_measurements": {"summary": "The works were compared with published values for 30 pairs. The 6 pairs of solid elements, whose values rest on estimated surface energies, were 0.27 J/m² off (root mean square), but the 24 of a metal on a carbide, nitride or boride, mostly measured as liquid drops and then raised by 28% (the median by which the solid metals' calculated surface energies exceed their liquids' measured surface tensions), were 1.3 J/m² too high on average, and their differences hardly beat predicting none (1.15 against 1.26 J/m²). The work functions of 41 faces, nearly all of elements, were 0.31 eV off, and 0.11 eV too low on average. Works between other compounds, and the distance, are unchecked. About a fifth of the library was added after this comparison: most of its magnets, ordered alloys and semimetals, every crystal of over 24 atoms, and those with Pr, Nd or a noble gas.", "properties": {"work of separation": {"bar": "missed, with an error in a change of 1.18 J/m², against a bar of 0.45 and 1.44 for predicting no change", "least_change_taken_as_resolved": "1.45 J/m²"}, "contact potential": {"bar": "missed, with an error in a change of 0.41 eV, against a bar of 0.30 and 0.82 for predicting no change", "least_change_taken_as_resolved": "0.45 eV"}}}, "warnings": ["r²SCAN often makes a magnetic metal's moments too large, as it may Co₂MnSn's.", "Nothing tests how far the two crystals would react in time, or whether this interface could be grown. Other faces, endings or oxygen contents can give very different values."], "caution": "Some of these results are doubtful; see the notes after them.", "substrate": {"formula": "Co2MnSn", "space_group": "Fm-3m", "lattice_lengths_A": [5.935, 5.935, 5.935], "face": "(100)", "cells_in_the_ending": 1, "outer_planes_before_relaxing": "Co₂, MnSn at 1.5 Å, Co₂ at 3.0 Å", "on_the_relaxed_bare_face": "each element's outermost atom lies at a depth of 0.0 Å for Co, 1.6 Å for Sn and 1.6 Å for Mn", "bare_work_function_eV": 4.31}, "film": {"formula": "LaSe", "space_group": "Fm-3m", "lattice_lengths_A": [6.083, 6.083, 6.083], "face": "(100)", "cells_in_the_ending": 1, "outer_planes_before_relaxing": "LaSe, LaSe at 3.0 Å", "on_the_relaxed_bare_face": "each element's outermost atom lies at a depth of 0.0 Å for Se and 0.4 Å for La", "note": "The lattice lengths are the unstrained crystal's, and the bare levels the strained film's.", "bare_work_function_eV": 2.41}, "fit": "1 cell of LaSe(100) on 1 of Co₂MnSn(100), with [01-1] along [011], in 17.6 Å² and 24 atoms; the film is strained by −2.4% and −2.4% in the plane and +0.8% along its normal", "values": {"work_of_separation_J_per_m2": 2.16, "shortest_distance_across_A": 2.15, "contact_potential_eV": -1.9}, "standard_errors": {}, "definitions": {"work_of_separation_J_per_m2": "The energy to part the interface into two relaxed slabs, with the film still strained.", "shortest_distance_across_A": "The shortest distance between an atom of the substrate and one of the film.", "contact_potential_eV": "The film's work function less the substrate's, on the bare faces that join."}, "search": ["the learned potential PET-MAD, with D3's dispersion, relaxed 32 placings of 2 pairs of endings, and has a work of separation of 2.24 J/m² for this one", "Co₂MnSn ends, before relaxing and in one cell of its face, in Co₂, MnSn at 1.5 Å, Co₂ at 3.0 Å", "LaSe ends, before relaxing and in one cell of its face, in LaSe, LaSe at 3.0 Å", "the potential has no spin, and was given Ni in place of Co and Cr in place of Mn", "in the search, magnetic Co₂MnSn kept its bulk's structure throughout"], "other_endings": ["in the same DFT with Co₂MnSn ending in MnSn, Co₂ at 1.5 Å, MnSn at 3.0 Å, which ranks 0.74 J/m² behind: contact potential −1.68 eV and work of separation 1.45 J/m², with a bare work function of 4.09 eV for Co₂MnSn and La–Sn nearest across (its joined cell's furthest atom, of La, moved 0.44 Å)"], "bonding": "shortest distance across 2.15 Å (La–Co, the film's atom first); contacts within 1.17 times their covalent radii and 0.7 Å of both atoms' shortest: La–Co 5.7 per nm² at 2.15 Å, Se–Co 5.7 per nm² at 2.49 Å", "magnetism": ["bulk Co₂MnSn is ferromagnetic, with 1.0 µB on Co and 3.4 µB on Mn and 5.2 µB for each formula unit, which came lowest from 10 collinear starts in VASP's r²SCAN before it was relaxed, by 96 meV for each magnetic atom; longer and non-collinear orders weren't tried, and the real crystal's may differ", "in our DFT code's spheres, which differ from VASP's, its magnetic atoms nearest the interface have 0.4 to 1.6 µB on Co, against 1.9 µB on Co at the bare face; inside the slab they have 1.1 µB on Co and 3.4 µB on Mn", "with spins started as in the bulk, the joined cell has 22.1 µB, and its parts 24.1"], "moments_of_the_structures_atoms_bohr_magnetons": [3.91, -0.05, 1.29, 1.29, 3.38, -0.05, 1.08, 1.1, 3.38, -0.05, 1.16, 1.12, 3.39, -0.04, 1.56, 0.37, -0.0, 0.0, 0.0, -0.0, 0.0, 0.0, -0.0, -0.0], "structure": {"cell_A": [[4.197, 0.0, 0.0], [0.0, 4.197, 0.0], [0.0, 0.0, 35.84]], "symbols": "Mn Sn Co Co Mn Sn Co Co Mn Sn Co Co Mn Sn Co Co La Se La Se La Se La Se", "substrate_atoms": 16, "positions_from_the_learned_potential_A": [[0.0, 0.0, 6.86], [2.1, 2.1, 6.86], [2.1, -0.0, 8.34], [-0.0, 2.1, 8.34], [2.1, 2.1, 9.82], [0.0, 0.0, 9.82], [-0.0, 2.1, 11.31], [2.1, -0.0, 11.31], [0.0, 0.0, 12.79], [2.1, 2.1, 12.79], [2.1, -0.0, 14.27], [0.0, 2.1, 14.27], [2.1, 2.1, 15.76], [0.0, 0.0, 15.76], [-0.0, 2.1, 17.24], [2.1, -0.0, 17.24], [4.19, 1.37, 28.66], [2.09, 3.47, 28.98], [2.09, 3.46, 25.79], [4.19, 1.36, 25.74], [4.19, 1.36, 22.76], [2.1, 3.46, 22.65], [2.07, 3.34, 19.43], [4.17, 1.3, 19.72]], "relaxed_positions_A": [[0.0, 0.0, 6.86], [2.1, 2.1, 6.86], [2.1, 0.0, 8.34], [0.0, 2.1, 8.34], [2.1, 2.1, 9.82], [0.0, 0.0, 9.82], [0.0, 2.1, 11.31], [2.1, 0.0, 11.31], [-0.0, -0.0, 12.81], [2.1, 2.1, 12.79], [2.1, 0.01, 14.28], [0.0, 2.09, 14.28], [2.1, 2.13, 15.76], [-0.0, -0.03, 15.78], [0.0, 2.05, 17.32], [2.1, 0.1, 17.1], [4.19, 1.81, 28.65], [2.1, 3.91, 28.98], [2.1, 3.9, 25.78], [4.2, 1.8, 25.73], [4.2, 1.81, 22.76], [2.1, 3.9, 22.61], [2.1, 3.83, 19.2], [4.2, 1.77, 19.79]], "largest_force_eV_per_A": 0.036}, "notes_on_the_results": {"warnings": ["Of Co₂MnSn's 12 moments, 1 collapsed in the joined cell. No other order was tried, and the values belong to those states."]}, "run_times": ["structure search with the learned potential PET-MAD and D3 (24 atoms): 72 s on 16 vCPUs (AMD EPYC).", "r²SCAN+rVV10 relaxation of a slab in our DFT code, 5 runs (8 to 24 atoms): 26 to 369 s each on 16 vCPUs (AMD EPYC, Intel Xeon).", "r²SCAN+rVV10 single point of a slab in our DFT code, 5 runs (8 to 24 atoms): 8 to 94 s each on 16 vCPUs (AMD EPYC)."]}